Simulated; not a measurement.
{"formula": "ZnMo2O4", "space_group": "P-1", "property": "spontaneous polarisation and its reversal", "method": {"name": "the symmetry of the structure as r²SCAN+U (U = 2.7 eV on Mo) relaxed it, within 0.03 Å", "program": "dft", "known_error": "A shallow polar well can be lost in this method, as that of SbSI, a real ferroelectric, was in our tests."}, "notes": ["The remaining notes are on the crystal's structure and ground state.", "The gap in r²SCAN+U may be too narrow, but a U on Mo or W can also open a gap in a crystal that is really a metal.", "r²SCAN+U can choose the wrong magnetic order, or give one to a crystal that really has none."], "caution": "The crystal's structure or ground state is in some doubt; see the notes after the results.", "values": {"spontaneous_polarisation_μC_per_cm2": 0}, "structure": {"cell": {"a": 3.227, "b": 7.49, "c": 7.801, "alpha": 78.48, "beta": 79.42, "gamma": 78.02}, "sites": [["Zn", "2i", 0.1053, 0.4062, 0.3954], ["Mo", "2i", 0.1657, 0.0092, 0.691], ["Mo", "2i", 0.3576, 0.3181, 0.9644], ["O", "2i", 0.1314, 0.8255, 0.9044], ["O", "2i", 0.1791, 0.508, 0.146], ["O", "2i", 0.2203, 0.1328, 0.4184], ["O", "2i", 0.4608, 0.8517, 0.2336]], "relaxed_in": "r²SCAN+U (U = 2.7 eV on Mo)", "starting_structure": "a calculated one from the Materials Project"}, "ground_state": {"method": "r²SCAN+U", "program": "dft", "energy_above_hull_meV_per_atom": 123, "magnetic_order": "antiferromagnetic"}, "notes_on_the_results": {"notes": ["The polar starting structure relaxes into one that isn't polar, and so has nothing to reverse.", "The remaining notes are on the crystal's structure and ground state.", "The crystal's relaxation began in space group P1 with 14 atoms in the primitive cell, and ended within 0.03 Å of the higher symmetry of space group P-1.", "The crystal lies 123 meV per atom above another structure of this formula, one from the Materials Project in space group Fd-3m.", "A U works against bonds between atoms of Mo or W, and favours moments in their place. In this crystal, atoms of Mo or W have moments, and their polyhedra share edges or faces. Not all such neighbours really bond. But if these do, their moments, their couplings and the gap may be false, and a form with shorter bonds may be more stable. An oxide may also seem much more stable than it is: of 36 with such moments, the U lowered the energy above the hull in 28, and by over 100 meV per atom in 11."]}}